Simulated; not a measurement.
{"formula": "Na2ZnS2", "space_group": "Ibam", "property": "pair of antisites", "of": {"defect": "Na and Zn on each other's sites", "charge": 0}, "method": {"name": "r²SCAN supercell, relaxed in a fixed cell", "program": "dft", "known_error": "It wasn't checked against measurement; in our tests larger cells changed it by up to 0.52 eV, and may change it by more where the two atoms aren't neighbours or leave their sites."}, "notes": ["Two nearby atoms of unlike elements, from among Na and Zn, were exchanged in a supercell of 60 atoms that repeats every 11.5 Å, and all atoms were relaxed in the fixed cell.", "Only the neutral defect was calculated, though in a crystal with a gap a charged one may cost less.", "The remaining notes are on the crystal's structure and ground state.", "The gap in r²SCAN is typically 20 to 30% too narrow, by our tests."], "caution": "Some of these results are doubtful; see the notes after them.", "structure": {"cell": {"a": 6.377, "b": 11.155, "c": 5.863}, "sites": [["Na", "8j", 0.1532, 0.3578, 0], ["Zn", "4a", 0, 0, 0.25], ["S", "8j", 0.2136, 0.1116, 0]], "relaxed_in": "r²SCAN", "starting_structure": "a calculated one from the Materials Project"}, "values": {"energy_to_exchange_two_nearby_atoms_eV": 1.66}, "ground_state": {"method": "r²SCAN", "program": "dft", "energy_above_hull_meV_per_atom": 10, "magnetic_order": "none"}, "notes_on_the_results": {"notes": ["The pair is Na–Zn (3.09 Å), whose exchange takes 1.66 eV.", "The mean distance to the atoms that were nearest to each site goes from 2.98 to 2.91 Å with Zn on Na's site (1 Na, 1 Zn and 5 S, which end at 2.42 to 4.03 Å) and from 2.36 to 2.59 Å with Na on Zn's site (4 S). Those atoms are each site's nearest before the swap, and needn't be so afterwards. The distances that shorten by 0.4 Å or more, to under 3.6 Å, are 1 S–Zn from 2.96 to 2.42 Å and 1 S–Zn from 3.07 to 2.48 Å. In all, 1 Zn and 1 S move by 0.6 to 0.8 Å.", "The crystal's gap in r²SCAN is 3.10 eV, and the swap leaves no level deep in it, and no free electrons or holes.", "One Na lies 6.3 Å away, about as far as the supercell reaches, yet its bond to one S, which is 5.7 Å from the defect, goes from 2.77 to 2.88 Å. So the distortion may be that of the defect and its copies together, and a lone one's may differ. A learned potential (PET-OMat) gave DFT its first guess, and found no other low minimum by pushing the atoms around this pair, leaving aside any in which it goes back."]}, "run_times": {"this_property": ["The learned potential PET-OMat, relaxations of a supercell with an antisite pair (60 atoms, 1 defect position): 47 s on 16 vCPUs (AMD EPYC).", "r²SCAN relaxation in a fixed cell, 2 runs (60 atoms, 4 k-points, 5 steps): 16 to 24 s each on 16 vCPUs (AMD EPYC).", "r²SCAN single point, 3 runs (60 atoms): from 16 s (4 k-points, spin-polarised) to 28 s (16 k-points) on 16 vCPUs (AMD EPYC), summing to 63 s.", "r²SCAN single point, 2 runs (10 atoms): 6 s (24 k-points) and 9 s (96 k-points) on 4 vCPUs (AMD EPYC).", "Together these used 41 vCPU-minutes.", "Its runs, timed or not, include those on the perfect crystal."]}}